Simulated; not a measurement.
{"formula": "Ni2InSe2S", "space_group": "Cc", "property": "band gap", "method": {"name": "HSE06, without phonons or spin–orbit coupling", "program": "dft", "known_error": "In our tests on 44 magnetic insulators of 3d metals, HSE06 missed the measured gap, mostly an edge of absorption, by 0.7 eV on average, and was usually too wide."}, "notes": ["Whether the gap is direct is judged in the zone of the magnetic cell, which is twice as large as the crystal's primitive cell and folds its bands.", "HSE06 can open a false gap in a magnetic chalcogenide, pnictide or intermetallic compound of V, Cr, Fe, Co or Ni that is really a metal, or make a real gap far too wide: in one of our tests three times the measured one.", "HSE06 with spin–orbit coupling isn't set up here for magnets.", "Spin–orbit coupling, which is left out, may change this gap.", "The remaining notes are on the crystal's structure and ground state.", "r²SCAN can give a metal moments that are too large, or that the real one lacks, and can choose the wrong order."], "caution": "The crystal's structure or ground state is in some doubt; see the notes after the results.", "structure": {"cell": {"a": 6.732, "b": 11.599, "c": 6.806, "beta": 106.45}, "sites": [["Ni", "4a", 0, 0.1016, 0], ["Ni", "4a", 0.0559, 0.2457, 0.49], ["In", "4a", 0.0318, 0.4092, 0.0096], ["Se", "4a", 0.3759, 0.1017, 0.1089], ["Se", "4a", 0.432, 0.421, 0.1385], ["S", "4a", 0.3874, 0.2575, 0.6588]], "relaxed_in": "r²SCAN", "starting_structure": "a calculated one from the Open Quantum Materials Database"}, "values": {"band_gap_eV": 0.58, "gap_type": "indirect", "least_direct_gap_eV": 0.7, "band_gap_with_spin_orbit_eV": null}, "ground_state": {"method": "r²SCAN", "program": "dft", "energy_above_hull_meV_per_atom": 81, "band_gap_eV": 0.0, "magnetic_order": "antiferromagnetic"}, "notes_on_the_results": {"notes": ["The structure was relaxed as a metal's, since r²SCAN leaves it no gap.", "The remaining notes are on the crystal's structure and ground state.", "In its magnetic order, a distortion strains the crystal by up to 0.2% and shifts atoms by up to 0.03 Å, which is averaged out in the structure that is given.", "The ground state's bands, in r²SCAN, touch or overlap only slightly, and that functional can close a real gap."]}, "run_times": {"this_property": ["HSE06 single point with band energies, 5 runs (24 atoms, 36 k-points, spin-polarised): from 3.1 min (bands at 8 k-points) to 4.8 min (bands at 15 k-points) on 32 vCPUs (AMD EPYC), summing to 18 min.", "PBEsol+U single point, 2 runs (24 atoms, 8 k-points, spin-polarised): 22 to 28 s each on 4 vCPUs (AMD EPYC).", "PBEsol+U search for the lowest filling of the orbitals (24 atoms, 8 k-points, spin-polarised, light settings): 3.0 min on 4 vCPUs (AMD EPYC).", "Together these used 9.9 vCPU-hours."]}}